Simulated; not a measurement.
{"formula": "HfNi3Zn9", "space_group": "C2/m", "property": "Bader charges", "method": {"name": "r²SCAN, with Bader's analysis of the density", "program": "our DFT code", "known_error": "In our tests on over 100 crystals, our DFT code's and VASP's mean charges of an element differed by 0.01 e in the median, and by about 0.3 e at most, in perchlorates, where our DFT code's match a calculation with all the electrons."}, "notes": ["Sites are numbered by element in the order of the structure's list, and are given only where an element's atoms differ by 0.05 e or more.", "A Bader charge is not an oxidation state: in a salt it's usually smaller, and in an alloy it also counts how the atoms share the space.", "Our own script averages the atoms' charges, and gives any maximum of the density on a bond between two like atoms of a non-metal or metalloid to those atoms.", "Electrons between the atoms, as in an electride, count as an atom's unless the density has a maximum there.", "The values leave out spin–orbit coupling."], "structure": {"cell": {"a": 4.911, "b": 11.899, "c": 6.449, "beta": 111.65}, "sites": [["Hf", "2a", 0, 0, 0], ["Ni", "2c", 0, 0, 0.5], ["Ni", "4e", 0.25, 0.25, 0], ["Zn", "2d", 0, 0.5, 0.5], ["Zn", "8j", 0.1083, 0.3911, 0.2113], ["Zn", "8j", 0.1541, 0.1746, 0.3364]], "relaxed_in": "r²SCAN", "starting_structure": "a calculated one from the Alexandria database"}, "values": {"mean_charges_e": {"Hf": 1.6, "Ni": -0.45, "Zn": -0.03}, "charges_of_unlike_sites_e": {"Ni1": -0.49, "Ni2": -0.42, "Zn1": -0.08, "Zn2": -0.07, "Zn3": 0.02}, "mean_basin_volumes_Å3": {"Hf": 15.3, "Ni": 12.8, "Zn": 13.5}}, "ground_state": {"method": "r²SCAN", "program": "our DFT code", "energy_above_hull_meV_per_atom": 20, "magnetic_order": "none"}, "run_times": {"this_property": ["Our DFT code, r²SCAN single point with Bader charges (13 atoms, 600 k-points): 30 s on 16 vCPUs (AMD EPYC)."]}}